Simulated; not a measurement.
{"formula": "Fe2BP3O12", "space_group": "P6_3/m", "property": "the paramagnet's gap, local moments and mass enhancement, from its d electrons' repulsion", "method": {"name": "DFT+DMFT, starting from the crystal as relaxed in r²SCAN+U (U = 2.5 eV on Fe)", "program": "w2dynamics 1.1.5; Quantum ESPRESSO 7.5; TRIQS 4.0.2", "settings": {"double_counting": "following", "bands": "pbesol", "kelvin": 600, "anion_u": true}, "run_in": "PBEsol+DMFT at 600 K", "by_quantity": ["band gap: PBEsol+DMFT at 600 K, paramagnetic"], "in_general": "Dynamical mean-field theory solves open d shells' density–density repulsion by quantum Monte Carlo, without magnetic order, spin–orbit coupling or correlations between atoms. It starts from DFT, with a fixed U lowering anions' p levels. U is from linear response (±0.5 eV), and J 70% of the atom's. Gaps are mostly within 1 eV of measurement (Fe₂O₃'s is nearly doubled), γ within about threefold. Some Mott insulators stay metallic. This calculation starts from PBEsol's bands. In our tests its gaps on r²SCAN's and PBEsol's bands differed by up to about 0.8 eV, either way. On r²SCAN's its γ was lower in 9 of 10 metals, typically by 15%, and so further below measurement in 8. On r²SCAN's bands over a third of the high-spin oxides of Mn, Fe and Co didn't settle, and so got no values. On PBEsol's, the fluoride MnF₂'s gap is 2 to 4 eV too narrow. Quantum ESPRESSO gives the bands and U. TRIQS gives the orbitals and lattice sums, and w2dynamics the Monte Carlo, which TRIQS repeats. Our own scripts run the loop, fit the self-energy, and derive gaps, masses and γ.", "caveats": ["A broad band may give none, though it holds many states. The gap is found from a self-energy that is continued from imaginary frequencies, so gaps that differ by under about 0.4 eV may differ only by noise.", "Hund's coupling, the double counting and the use of a U on anions were chosen here to suit measured gaps, masses and heat capacities, perhaps including this crystal's."]}, "values": {"paramagnet's_state_by_DMFT_(insulator_semimetal_bad_metal_damped_metal_or_Fermi_liquid)": "insulator", "paramagnet's_gap_by_DMFT_in_eV": 5.0, "magnetic_ions'_share_of_the_states_at_the_poorer_edge_of_the_gap_by_DMFT_taken_as_0_if_there_is_no_gap_or_a_wide_band_sets_it_in_%": 46, "mass_enhancement_by_DMFT": null, "electronic_heat_capacity_coefficient_γ_by_DMFT_per_formula_unit_in_mJ/(mol_K²)": null, "paramagnet's_largest_lasting_local_moment_along_one_axis_by_DMFT_in_μB": 4.7, "largest_instantaneous_local_moment_along_one_axis_by_DMFT_in_μB": 4.76}, "structure": {"cell": {"a": 8.037, "c": 7.44}, "sites": [["Fe", "4f", "1/3", "2/3", 0.0485], ["B", "2a", 0, 0, 0.25], ["P", "6h", 0.3601, 0.0452, 0.25], ["O", "6h", 0.0577, 0.1903, 0.25], ["O", "6h", 0.1251, 0.5219, 0.25], ["O", "12i", 0.1629, 0.7298, 0.5798]], "relaxed_in": "r²SCAN+U (U = 2.5 eV on Fe)", "starting_structure": "a measured one from the Crystallography Open Database"}, "notes_on_the_results": {"notes": ["DFT+DMFT of the paramagnet at 600 K, by w2dynamics and TRIQS on Quantum ESPRESSO's PBEsol bands without spin. A fixed U, from linear response in other compounds, acts on the p shells: 8 eV on O and 2 eV on P. The d shells have U from linear response and J at 70% of the free atom's: 7.2 and 0.82 eV for Fe.", "The paramagnet is an insulator, with a gap of 5.0 eV, where the bands have none. In their nearest 0.5 eV, the main bodies of states are 46% Fe d on the filled side and 94% Fe d on the empty one.", "Fe's d shell holds 5.26 electrons with its share of the bonds (6.05 in the bands), and that number fluctuates by ±0.48. Electrons in each orbital, lowest level first (x lies along a, and z at right angles to a and b): t₂g (dz²) 1.02; t₂g 1.02 × 2; eg 1.09 × 2.", "Fe's moment is 4.76 μB at any instant, as a root mean square along one axis, and 4.73 μB of that lasts rather than being screened. Its d states peak at about +2.7 eV from the middle of the gap. Peaks that lie over 1 eV away are rough, and may merge. A broad band may give none, though it holds many states. The gap is found from a self-energy that is continued from imaginary frequencies, so gaps that differ by under about 0.4 eV may differ only by noise."]}, "run_times": {"this_calculation": ["Quantum ESPRESSO, DFPT@PBEsol linear-response Hubbard U with its ground state (36 atoms, 1 perturbed atom, coarse k- and q-meshes): 5.5 min on 16 vCPUs (AMD EPYC)."]}}